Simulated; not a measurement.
{"material": "amorphous SiO₂/largely crystalline HfO₂ with an oxide layer of 75% Al and 25% Li", "family": "dipole layers between amorphous silica and largely crystalline hafnia", "design": {"dopant": "Al", "codopant": "Li", "share": 25}, "added_cations_1e14_per_cm2": {"Al": 5.44, "Li": 1.81}, "method": "Learned potentials made this structure. NEP89 quenched the two films, and PET-MAD relaxed them, and then, with every mass set to 25 u, melted the middle of the stack at 5000 K, held it at 3200 K for 4.5 ps, cooled it to 1400 K in 9 ps and then to 100 K, and relaxed it. r²SCAN at 500 eV (PAW, Γ point, dipole correction) then relaxed it for up to 12 steps, towards 0.12 eV/Å. Atoms tagged 0 stayed where the potentials put them, and those tagged 2 moved as one body. The undoped stacks' and crystalline oxides' values were calculated beforehand in the DFT code, with the same PAW files. A threshold shift is the vacuum step of a blank, which is the same stack with a layer of HfO₂, less this stack's.", "check_against_measurements": "This method missed its check: for six elements, differences between mean shifts were 0.32 V off, where 0.25 was allowed and predicting no change gives 0.44. That supports a large change's direction, and not its size. The other quantities are unchecked. Measured with Al alone, in other stacks: +40 mV for each 10¹⁴/cm² (Suarez-Segovia et al., IEEE Electron Device Letters), and +0.12 V for 0.56 nm of its oxide (Zheng et al., IEEE Transactions on Electron Devices, 2022). No measured shift was compared for Li.", "limits": "There is no silicon channel, gate metal or fixed charge, and the layer was put at the interface by hand. The potentials have no explicit long-range electrostatics. PET-MAD's energies favour large dipoles more than r²SCAN's do, so it probably exaggerates differences between layers. The slab's free faces can set its gap. The melt's height is fixed by an assumed volume for each oxide, which the added thickness mostly repeats.", "note": "This is one small glass. Its step scatters from glass to glass by 0.6 to 1.2 V, depending on the layer, so only the mean of many is a prediction. A state's shares are as the DFT code divides it among the atoms, and another division would give other shares.", "zero_of_the_shifts": "The blank only adds HfO₂ to HfO₂, which should shift nothing, yet its vacuum step lies 0.26 ± 0.05 V from that of the stack with no layer, for an unknown cause. So the zero of these shifts is unsure by about that much, and those from the blank were mostly more negative than the measured ones.", "threshold_shift_of_all_cells_V": {"mean": -0.305, "standard_error": 0.081, "cells": 128, "mean_from_the_stack_with_no_layer": -0.041}, "r2SCAN": {"vacuum_step_hafnia_less_silica_eV": -1.383, "slab_gap_eV": 4.495, "highest_filled_state_shares": {"O": 0.95, "Si": 0.0, "Hf": 0.05, "Al": 0.0, "Li": 0.0}, "lowest_empty_state_shares": {"O": 0.39, "Si": 0.0, "Hf": 0.6, "Al": 0.0, "Li": 0.0}, "threshold_shift_V": 0.432, "largest_force_left_eV_per_angstrom": 0.115, "dopants": {"Al": {"effective_coordination_number": 4.08, "oxygen_bond_angstrom": 1.787, "share_of_its_oxygens_on_Si": 0.43, "share_of_its_oxygens_on_Hf": 0.62}, "Li": {"effective_coordination_number": 2.8, "oxygen_bond_angstrom": 1.968, "share_of_its_oxygens_on_Si": 0.86, "share_of_its_oxygens_on_Hf": 0.43}}, "Si_O_Si_bridges": 41, "oxygens_on_one_Si": 14, "O_O_bonds": 0}, "structure_from_the_learned_potentials": {"cell_angstrom": [10.5, 10.5, 28.0], "elements": "O O O O Si O O Si O O O Si O O Si O O Si O O O O O O O O O O Si O Si O Si O O Si O Si O O O O Si O Si O O Si O O Si Si Si O O Si O O O O O Si Si O Si Si O Si Si Si O O O O O O O O O O Hf Hf Hf Hf Hf O Hf O O Hf Hf O O O O O O O O Hf O O O Hf Hf O Hf O O Hf Hf O Hf O O Hf O O O O O O Hf O O Hf Hf Hf O O Hf Hf Hf O Hf O O O O O O O O O Al Li O O Li O O O Al Al O O O O Al Al Al O", "tags": "010000101011000010001100101101100111011101101010101010001111111000110110212121212221211122121222221122121221111222212111122112112111222211111221111111111111111111", "positions_angstrom": [[1.927, 1.31, 7.645], [7.876, 7.999, 12.543], [3.949, 4.829, 5.874], [0.362, 1.265, 5.524], [1.901, 1.433, 6.012], [4.692, 8.739, 5.39], [7.23, 5.514, 13.026], [2.369, 4.428, 6.004], [1.931, 2.328, 12.152], [0.579, 6.617, 7.448], [5.427, 7.299, 16.883], [7.652, 4.512, 11.85], [9.398, 4.539, 7.225], [5.057, 4.369, 8.074], [8.849, 8.543, 6.069], [2.846, 0.21, 5.498], [2.699, 2.979, 14.719], [0.757, 1.27, 8.761], [10.086, 7.746, 5.348], [2.122, 8.178, 5.869], [10.167, 9.483, 11.976], [8.462, 7.163, 14.904], [7.41, 8.107, 5.437], [7.438, 3.297, 8.45], [5.633, 2.562, 10.062], [5.612, 6.641, 6.683], [4.57, 8.252, 9.882], [2.241, 8.964, 11.157], [5.364, 5.053, 6.644], [0.591, 6.626, 11.513], [4.629, 1.332, 10.25], [6.166, 9.104, 7.508], [8.04, 3.655, 6.973], [2.531, 4.398, 10.683], [0.148, 5.1, 9.513], [9.049, 8.226, 9.255], [9.86, 1.13, 7.957], [1.578, 3.142, 13.527], [3.168, 1.864, 9.924], [0.79, 2.635, 9.645], [2.357, 2.89, 5.45], [8.243, 9.302, 10.241], [7.385, 6.957, 13.705], [6.804, 4.389, 6.162], [2.089, 2.878, 10.605], [1.598, 4.3, 7.459], [4.328, 8.969, 12.581], [5.981, 8.136, 6.2], [7.768, 0.048, 12.759], [1.528, 5.65, 5.249], [5.151, 7.923, 15.401], [9.491, 1.085, 6.37], [6.146, 3.834, 9.252], [8.904, 10.156, 5.918], [3.611, 9.394, 7.696], [0.962, 7.053, 5.93], [4.805, 1.003, 11.81], [0.131, 8.42, 9.521], [8.741, 6.794, 9.944], [0.896, 0.216, 9.943], [6.695, 4.717, 10.531], [8.486, 9.356, 11.895], [3.691, 8.185, 11.304], [8.875, 8.168, 7.644], [4.966, 9.235, 8.587], [0.256, 5.11, 7.963], [3.336, 6.742, 11.899], [9.928, 5.932, 10.671], [3.306, 9.262, 6.096], [0.75, 9.324, 10.703], [5.19, 0.17, 9.298], [8.444, 2.309, 6.15], [2.583, 6.546, 22.689], [1.155, 0.641, 16.704], [2.578, 1.297, 22.692], [3.936, 2.099, 16.791], [6.08, 8.987, 22.748], [2.685, 2.552, 18.944], [4.328, 1.337, 20.738], [4.362, 9.974, 17.381], [9.581, 5.175, 21.217], [4.331, 2.59, 22.322], [0.832, 7.839, 22.319], [0.638, 0.258, 14.848], [7.829, 7.84, 22.319], [2.735, 0.363, 14.236], [2.402, 9.259, 17.077], [9.655, 0.359, 19.104], [7.83, 1.339, 20.737], [0.831, 2.589, 22.32], [0.719, 1.595, 18.551], [2.581, 8.987, 22.751], [2.428, 0.074, 18.94], [0.832, 4.061, 20.931], [0.827, 1.338, 20.736], [2.581, 3.738, 22.749], [9.579, 6.544, 22.69], [7.828, 6.589, 20.735], [2.815, 7.694, 18.231], [4.298, 1.117, 18.573], [6.079, 6.546, 22.689], [9.581, 3.735, 22.743], [6.216, 5.398, 19.18], [2.583, 10.425, 21.222], [9.662, 8.067, 16.21], [6.08, 1.297, 22.692], [6.08, 5.176, 21.218], [1.458, 4.702, 13.244], [9.3, 9.92, 15.117], [0.899, 6.754, 18.62], [2.851, 3.773, 17.455], [7.83, 9.312, 20.932], [6.081, 10.426, 21.222], [9.581, 8.984, 22.743], [6.081, 3.737, 22.746], [7.878, 1.386, 18.593], [4.328, 6.587, 20.732], [6.202, 9.177, 15.545], [8.187, 7.87, 17.711], [8.005, 2.021, 15.089], [9.574, 5.697, 19.069], [4.33, 4.06, 20.932], [4.33, 7.838, 22.319], [0.934, 3.449, 17.216], [6.178, 2.587, 18.319], [7.831, 2.59, 22.32], [7.362, 0.256, 14.86], [9.599, 4.44, 16.905], [4.331, 9.31, 20.933], [2.51, 5.334, 18.931], [4.504, 6.602, 18.599], [6.379, 9.086, 17.693], [9.582, 10.425, 21.22], [0.834, 9.312, 20.933], [2.581, 5.175, 21.219], [7.83, 4.062, 20.93], [6.114, 0.138, 19.14], [0.177, 2.237, 13.983], [4.602, 4.841, 17.327], [5.824, 7.096, 14.206], [9.312, 2.701, 18.13], [9.581, 1.293, 22.692], [0.83, 6.586, 20.735], [7.703, 5.043, 17.342], [8.931, 3.011, 14.02], [2.547, 8.096, 13.931], [3.59, 8.29, 15.414], [9.366, 4.328, 15.031], [6.718, 1.587, 12.073], [0.485, 8.548, 17.863], [0.133, 6.248, 16.774], [7.807, 3.058, 12.582], [4.232, 0.08, 13.154], [6.209, 4.247, 17.817], [1.082, 8.834, 15.351], [9.198, 4.808, 11.542], [7.561, 0.194, 17.028], [5.241, 0.926, 14.405], [3.758, 1.634, 15.116], [7.837, 6.398, 18.787], [2.015, 5.609, 11.823], [5.92, 7.908, 19.204]]}, "structure_after_r2SCAN": {"cell_angstrom": [10.5, 10.5, 28.0], "elements": "O O O O Si O O Si O O O Si O O Si O O Si O O O O O O O O O O Si O Si O Si O O Si O Si O O O O Si O Si O O Si O O Si Si Si O O Si O O O O O Si Si O Si Si O Si Si Si O O O O O O O O O O Hf Hf Hf Hf Hf O Hf O O Hf Hf O O O O O O O O Hf O O O Hf Hf O Hf O O Hf Hf O Hf O O Hf O O O O O O Hf O O Hf Hf Hf O O Hf Hf Hf O Hf O O O O O O O O O Al Li O O Li O O O Al Al O O O O Al Al Al O", "tags": "010000101011000010001100101101100111011101101010101010001111111000110110212121212221211122121222221122121221111222212111122112112111222211111221111111111111111111", "positions_angstrom": [[1.927, 1.31, 7.645], [7.885, 7.964, 12.399], [3.949, 4.829, 5.874], [0.362, 1.265, 5.524], [1.901, 1.433, 6.012], [4.692, 8.739, 5.39], [7.232, 5.424, 12.921], [2.369, 4.428, 6.004], [2.002, 2.369, 12.03], [0.579, 6.617, 7.448], [5.332, 7.223, 16.55], [7.66, 4.46, 11.735], [9.398, 4.539, 7.225], [5.057, 4.369, 8.074], [8.849, 8.543, 6.069], [2.846, 0.21, 5.498], [2.637, 2.957, 14.63], [0.757, 1.27, 8.761], [10.086, 7.746, 5.348], [2.122, 8.178, 5.869], [10.197, 9.493, 11.964], [8.393, 7.077, 14.732], [7.41, 8.107, 5.437], [7.438, 3.297, 8.45], [5.692, 2.544, 10.054], [5.612, 6.641, 6.683], [4.564, 8.194, 9.818], [2.29, 8.996, 11.203], [5.364, 5.053, 6.644], [0.58, 6.645, 11.517], [4.607, 1.37, 10.173], [6.166, 9.104, 7.508], [8.04, 3.655, 6.973], [2.557, 4.466, 10.578], [0.184, 5.122, 9.512], [9.105, 8.233, 9.23], [9.86, 1.13, 7.957], [1.546, 3.125, 13.401], [3.209, 1.988, 9.754], [0.78, 2.652, 9.617], [2.357, 2.89, 5.45], [8.306, 9.333, 10.166], [7.346, 6.897, 13.526], [6.804, 4.389, 6.162], [2.123, 2.944, 10.496], [1.598, 4.3, 7.459], [4.559, 8.945, 12.413], [5.981, 8.136, 6.2], [7.752, 0.048, 12.595], [1.528, 5.65, 5.249], [5.075, 7.87, 15.072], [9.491, 1.085, 6.37], [6.141, 3.833, 9.228], [8.904, 10.156, 5.918], [3.611, 9.394, 7.696], [0.962, 7.053, 5.93], [4.693, 1.038, 11.721], [0.189, 8.432, 9.507], [8.775, 6.809, 9.918], [0.949, 0.233, 9.951], [6.681, 4.762, 10.456], [8.501, 9.343, 11.814], [3.741, 8.168, 11.267], [8.875, 8.168, 7.644], [4.966, 9.235, 8.587], [0.256, 5.11, 7.963], [3.303, 6.771, 11.923], [9.935, 5.937, 10.659], [3.306, 9.262, 6.096], [0.801, 9.332, 10.697], [5.182, 0.172, 9.278], [8.444, 2.309, 6.15], [2.531, 6.417, 22.341], [1.093, 0.547, 16.379], [2.527, 1.168, 22.344], [3.976, 2.033, 16.523], [6.029, 8.857, 22.4], [2.614, 2.428, 18.574], [4.276, 1.207, 20.39], [4.314, 9.883, 17.049], [9.53, 5.046, 20.87], [4.279, 2.46, 21.974], [0.78, 7.709, 21.971], [0.575, 0.134, 14.52], [7.778, 7.71, 21.971], [2.724, 0.331, 14.005], [2.366, 9.173, 16.768], [9.604, 0.249, 18.766], [7.778, 1.21, 20.389], [0.779, 2.459, 21.972], [0.651, 1.514, 18.206], [2.53, 8.857, 22.403], [2.399, -0.06, 18.615], [0.781, 3.931, 20.583], [0.775, 1.208, 20.388], [2.529, 3.608, 22.401], [9.528, 6.414, 22.342], [7.776, 6.459, 20.387], [2.769, 7.571, 17.864], [4.252, 1.009, 18.254], [6.027, 6.416, 22.342], [9.529, 3.605, 22.395], [6.16, 5.269, 18.835], [2.531, 10.296, 20.875], [9.622, 8.014, 15.956], [6.029, 1.167, 22.344], [6.029, 5.046, 20.871], [1.456, 4.691, 13.147], [9.251, 9.839, 14.859], [0.877, 6.652, 18.29], [2.788, 3.66, 17.074], [7.779, 9.182, 20.584], [6.029, 10.296, 20.874], [9.53, 8.854, 22.395], [6.03, 3.608, 22.398], [7.839, 1.292, 18.278], [4.277, 6.457, 20.385], [6.152, 9.098, 15.228], [8.138, 7.767, 17.44], [8.011, 1.993, 14.924], [9.522, 5.566, 18.726], [4.279, 3.93, 20.584], [4.279, 7.708, 21.972], [0.857, 3.35, 16.909], [6.154, 2.485, 18.012], [7.779, 2.46, 21.972], [7.305, 0.242, 14.669], [9.557, 4.367, 16.607], [4.279, 9.18, 20.585], [2.468, 5.216, 18.583], [4.448, 6.47, 18.248], [6.327, 8.957, 17.39], [9.531, 10.295, 20.872], [0.783, 9.182, 20.585], [2.529, 5.045, 20.871], [7.778, 3.932, 20.583], [6.066, 0.017, 18.807], [0.168, 2.168, 13.753], [4.551, 4.73, 16.982], [5.762, 7.006, 13.92], [9.268, 2.612, 17.848], [9.529, 1.163, 22.344], [0.778, 6.456, 20.387], [7.642, 4.937, 16.997], [8.929, 2.931, 13.804], [2.298, 7.796, 13.754], [3.517, 8.235, 15.076], [9.398, 4.29, 14.721], [6.701, 1.559, 11.821], [0.449, 8.459, 17.578], [0.095, 6.172, 16.464], [7.801, 2.974, 12.381], [4.235, 0.006, 13.011], [6.155, 4.13, 17.463], [1.031, 8.728, 15.03], [9.211, 4.774, 11.472], [7.536, 0.054, 16.742], [5.234, 0.9, 14.232], [3.725, 1.586, 14.882], [7.783, 6.272, 18.454], [2.013, 5.615, 11.754], [5.861, 7.772, 18.879]]}, "run_times": ["melt and quench of 2 cells with the learned potential PET-MAD, 64 runs (162 atoms): 2,732 to 5,122 s each on 4 vCPUs (AMD EPYC, Intel Xeon).", "r²SCAN relaxation, 128 runs (162 atoms): 128 to 1,038 s each on 16 vCPUs (AMD EPYC, Intel Xeon).", "HSE06 single point, 4 runs (162 atoms): 562 to 957 s each on 16 vCPUs (AMD EPYC, Intel Xeon)."]}